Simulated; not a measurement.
{"formula": "Rb2AgF3", "space_group": "C2/c", "property": "electric field gradients and quadrupole couplings", "method": {"name": "r²SCAN", "program": "dft", "known_error": "In our tests on 74 crystals, 83 quadrupole couplings of various elements lay typically 10% from the measured ones, and within 25% four times in five, though small ones can be far off."}, "notes": ["The gradients are for atoms at rest. Vzz is the tensor's principal value of largest size. A coupling is the size of eQVzz/h, for the isotope's tabulated quadrupole moment Q (Stone, IAEA, INDC(NDS)-0833, 2021). A site's number counts its element's sites in the structure's order.", "The remaining notes are on the crystal's structure and ground state.", "r²SCAN puts Cu's and Ag's filled d levels too high, so such a compound's gap is typically 1 to 2 eV too narrow, and can close."], "caution": "The crystal's structure or ground state is in some doubt; see the notes after the results.", "values": {"sites": {"Rb": {"Vzz_1e21_V_per_m2": 2.84, "asymmetry": 0.6, "Vzz_axis": "at 73° to its shortest bond (to F)", "isotope": "87Rb", "quadrupole_coupling_size_MHz": 9.18, "highest_NQR_line_MHz": 4.86}, "Ag": {"Vzz_1e21_V_per_m2": 16.2, "asymmetry": 0.75}, "F1": {"Vzz_1e21_V_per_m2": 3.42, "asymmetry": 0.07}, "F2": {"Vzz_1e21_V_per_m2": 7.85, "asymmetry": 0.04}}}, "structure": {"cell": {"a": 12.243, "b": 6.816, "c": 6.674, "beta": 111.15}, "sites": [["Rb", "8f", 0.1565, 0.1528, 0.1778], ["Ag", "4e", 0, 0.5478, 0.25], ["F", "4e", 0, 0.8973, 0.25], ["F", "8f", 0.1751, 0.4912, 0.4569]], "relaxed_in": "r²SCAN", "starting_structure": "a calculated one from the Alexandria database"}, "ground_state": {"method": "r²SCAN", "program": "dft", "energy_above_hull_meV_per_atom": 51, "magnetic_order": "none"}, "notes_on_the_results": {"notes": ["The remaining notes are on the crystal's structure and ground state.", "Another structure of this formula, one built by analogy in space group Cc, lies 14 meV per atom below the crystal."]}, "run_times": {"this_property": ["r²SCAN single point with electric field gradients (12 atoms, 162 k-points): 22 s on 4 vCPUs (Intel Xeon)."]}}